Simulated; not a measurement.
{"property": "capture of carriers at a defect's level", "host": "Hf₀.₅Zr₀.₅O₂ in hafnia's polar orthorhombic form, with Hf and Zr in alternate (001) planes", "formula": "HfZrO4", "space_group": "Pc", "defect": "La on a site of Hf next to N on a site of O", "symbol": "La_Hf–N_O", "level": "(+3/+2)", "lies_on": "site 4 of O's 4 kinds (2 Hf and 2 Zr at a mean 2.19 Å in the crystal)", "series": ["Capture at the levels of La_Hf–N_O in Hf₀.₅Zr₀.₅O₂ in hafnia's polar orthorhombic form, with Hf and Zr in alternate (001) planes", "Capture at the (+3/+2) level of La_Hf in Hf₀.₅Zr₀.₅O₂ in hafnia's polar orthorhombic form, with Hf and Zr in alternate (001) planes, alone and with a neighbouring defect", "Capture at the (+3/+2) level of N_O in Hf₀.₅Zr₀.₅O₂ in hafnia's polar orthorhombic form, with Hf and Zr in alternate (001) planes, alone and with a neighbouring defect"], "method": "Every value is calculated by DFT, and not measured, in our plane-wave PAW DFT code. Each is under its method's name: the screened hybrid HSE06; DD-r²SCAN, which is r²SCAN with a share of 1/ε∞ = 0.205 of unscreened exact exchange; the middle-range hybrid HISS; or plain r²SCAN, whose gap is too narrow. The cell has 144 sites, on r²SCAN's lattice, with one mean-value k-point and smooth cutoffs centred on 510 eV (HSE06 and HISS) and 540 eV (DD-r²SCAN and r²SCAN). Each charge's start came from a search of many sites, shapes and spins in r²SCAN and HSE06, on an earlier build. HSE06 relaxed those starts. To find two states that a downhill path joins, one charge's structure is then given the other charge and relaxed. Each method relaxed both states at those spins, and followed each along the line through the minima, with closed shells kept unpolarised. Lower electronic states were searched for at both minima's structures, and not at the other points. The points take a looser SCF tolerance than the default, which moved a test's energy by under 0.2 meV. Where the carrier leaves its orbital on the defect, the difference of the two curves is extended as a straight line. Levels have Kumagai and Oba's correction (Phys. Rev. B 89, 195205), and count from that method's own band edges. The ions beyond the cell are added, as a second vibration that a point charge displaces, to the relaxation energies, Huang–Rhys factors, light, barriers and cross-sections. Cross-sections follow Alkauskas, Yan and Van de Walle (Phys. Rev. B 90, 075202), on each method's anharmonic curves. All take HSE06's electron–phonon coupling with the bands within 26 meV of the edge, uncorrected for the cell's charge, and a point charge's Sommerfeld factor at HSE06's harmonic mean mass. That analysis is by our own code. There is no spin–orbit coupling, dispersion term, vibrational entropy or narrowing of the gap by vibrations.", "lab_check": {"result": "This kind missed most of the marks that were set before it was compared with measurements. Only its levels passed. The figures are HSE06's, mostly for Si, Ge and GaN, and no gate oxide or silicon nitride was checked.", "levels": "Passed in HSE06 and DD-r²SCAN, and missed in the other two. 55 of 57 were found, and missed by 0.13 eV on average (10% of the gap), and by up to 0.67. DD-r²SCAN's missed by 0.13, HISS's by 0.18 and r²SCAN's by 0.28. Differences within a host missed by 0.14 eV, which is 90% of their mean size, though those over 0.2 eV had the right sign in 93% of pairs. The only three in oxides (Ga₂O₃ and ZnO) were all about 0.4 eV too shallow (34 to 71% of their depth). HSE06's gaps of GaN and AlN are 8% too narrow, and the other hybrids' 5 to 16% too wide. Oxides' gaps may be further off.", "relaxation_energies": "Missed. 20 were too large by 0.17 eV on average (53% of the measured mean), as an offset and not a factor, and the other hybrids' were larger still. In GaN about 0.07 eV of that comes from how the measured ones are defined. Changes within a host were good to 28%, and those over 0.1 eV had the right sign in 96% of pairs. Ten phonon energies were 37% too low, largely as they leave out the ions beyond the cell.", "light": "Missed. All 16 energies were too low, by 0.45 eV on average (17%; DD-r²SCAN's missed by 12% and HISS's by 11%) and by up to 1.3 in ZnO, though changes over 0.2 eV within a host all had the right sign. Ten widths in GaN were within 11% on average, but their order was unreliable.", "cross_sections": "Missed badly. 30 of 44 got a value. The 16 that release under three times their relaxation energy were off by a median factor of 10, and by up to 10⁵. The other 14 were off by a median factor of about 6,000, and by up to 10¹⁰ or more, nearly all too low, as were all 7 at attractive centres.", "barriers": "Missed. The cross-sections' own had a value for only 11, which missed by 0.02 eV on average, or as much as their size. Of the 16 classical barriers on the curves, 8 were under 0.1 eV, and the rest were 0.12 to 2.3 eV. So a high barrier or a small cross-section here doesn't show that the real capture is slow."}, "known_error": "A random sample, of 69 levels of 25 defects, was repeated in HSE06 in a cell about twice as large, at one k-point. In gaps over 2 eV the levels moved by 0.3% of the gap on average, the relaxation energies by 1.5% of their mean and the barriers by 5% of theirs. In narrower gaps those were 1.3%, 7% and 27%, the last mostly in a few cases. Cross-sections typically moved under twofold, but at worst by over 10⁵ (in Ge). By the later, fuller set of those repeats, about one in nine distances between the minima, and one in seven Huang–Rhys factors, moved by 10% or more. Searching 26 crossings in all coordinates changed their barriers by about 20% of their mean, and lowered 5 by over 0.1 eV. In a small cell, VASP's HSE06 repeated 172 sums of the two relaxation energies to 0.3% of their mean in the wider gaps, and to 0.5% in the narrower. In one more it ended in another electronic state, and was 55% higher. A barrier that rests on an extended curve is rough. Searching 61 defects again, with three times the random moves, found a lower state at 7 of their 183 stable charges (4%).", "definitions": "Q is the mass-weighted distance along the straight line from the higher charge's minimum (x = 0) to the lower's (x = 1). A charge's relaxation energy is its energy at the other's structure above its own minimum. Its phonon energy is from the cell's curvature along Q about that minimum, and its Huang–Rhys factor counts the phonons in its relaxation. A barrier on the curves is the least classical energy at which the two states meet, with the carrier at its band's edge. Tunnelling or a crossing off the line can make a real activation energy far lower, and a repulsive centre's field adds to it. Marcus's is (released − λ)²/4λ, for the mean relaxation energy λ, where the two are within twofold. A capture is inverted if it releases more than the final charge's relaxation energy. Light's energies are vertical ones, between the level and that band's edge. They're given where they lie in the gap and both charges keep the carrier on the defect, and don't show that it glows. A width is at half height, for a Gaussian. It takes one vibration along the line for all those in the cell, and so is narrower than they would give wherever soft and stiff ones both take part. A cross-section is for direct capture by many phonons alone, into one final structure, and is the coefficient over √(3kT/m), with the density-of-states mass. It leaves out capture through excited or hydrogen-like states, other vibrations, Auger capture and light, so a real one can be far larger. The carrier is taken to be in its band, though many oxides trap holes by themselves. A host's atom between the sites, with an empty site beside it, has sometimes just swung aside by about 1 Å, with its bonds whole. A small v is a vacancy.", "notes_with_values_in_HSE06_unless_they_name_another_method": ["In this host HSE06 traps a hole with no defect, about 0.35 eV from its band's edge. So a defect binds one only by as much as its level is deeper than that.", "Some of these results are doubtful; see the notes after them."], "band_gap_eV": {"HSE06": 5.62, "DD-r²SCAN": 6.33, "HISS": 6.49, "r²SCAN": 4.47}, "level_above_valence_band_eV": {"HSE06": 1.18, "DD-r²SCAN": 1.53, "HISS": 1.68, "r²SCAN": 0.44}, "distance_between_the_minima_u½Å": {"HSE06": 2.66, "DD-r²SCAN": 2.67, "HISS": 2.7, "r²SCAN": 2.5}, "longest_move_of_an_atom_Å": {"HSE06": 0.15, "DD-r²SCAN": 0.16, "HISS": 0.16, "r²SCAN": 0.16}, "part_of_each_relaxation_energy_from_ions_beyond_the_cell_eV": 0.29, "states": [{"charge": 3, "net_spin_μB": 1, "structure_in_HSE06": "One N lies between the sites, with 2 O at 1.33 Å, 1 Hf at 2.27 Å, 1 Zr at 2.36 Å and 1 La at 2.90 Å. One La lies on a 7-fold site of Hf, with 7 O at 2.25 to 2.72 Å and 1 N at 2.90 Å. A 4-fold site of O is empty, 1.75 Å from the N and 1.87 Å from the La. Those two atoms are 2.90 Å apart. Of the host's other atoms, these have drawn together: Zr–O from 3.23 to 2.26 Å and Hf–O from 3.28 to 2.72 Å.", "relaxation_is_a_rough_one_from_an_extended_curve_in": "r²SCAN", "relaxation_energy_eV": {"HSE06": 1.26, "DD-r²SCAN": 1.32, "HISS": 1.44, "r²SCAN": 1.0}, "phonon_energy_meV": {"HSE06": 35, "DD-r²SCAN": 36, "HISS": 37, "r²SCAN": 34}, "Huang_Rhys_factor": {"HSE06": 31.0, "DD-r²SCAN": 32.0, "HISS": 35.0, "r²SCAN": 25.0}}, {"charge": 2, "net_spin_μB": 0, "structure_in_HSE06": "One N lies between the sites, with 2 O at 1.42 Å, 1 Hf at 2.13 Å, 1 Zr at 2.23 Å and 1 La at 2.79 Å. One La lies on a 7-fold site of Hf, with 7 O at 2.26 to 2.73 Å and 1 N at 2.79 Å. A 4-fold site of O is empty, 1.60 Å from the N and 1.86 Å from the La. Those two atoms are 2.79 Å apart. Of the host's other atoms, these have drawn together: Zr–O from 3.23 to 2.39 Å.", "relaxation_energy_eV": {"HSE06": 1.37, "DD-r²SCAN": 1.43, "HISS": 1.51, "r²SCAN": 1.22}, "phonon_energy_meV": {"HSE06": 36, "DD-r²SCAN": 37, "HISS": 38, "r²SCAN": 35}, "Huang_Rhys_factor": {"HSE06": 34.0, "DD-r²SCAN": 34.0, "HISS": 36.0, "r²SCAN": 30.0}}], "electron_capture": {"reaction": "La_Hf–N_O(+3) + e⁻ → La_Hf–N_O(+2)", "centre": "attractive", "energy_released_eV": {"HSE06": 4.43, "DD-r²SCAN": 4.8, "HISS": 4.82, "r²SCAN": 4.02}, "Marcus's_barrier_eV": {"HSE06": 1.85, "DD-r²SCAN": 2.14, "HISS": 1.89, "r²SCAN": 1.91}, "emitted_light_eV": {"HSE06": 3.07, "DD-r²SCAN": 3.37, "HISS": 3.3, "r²SCAN": 2.81}, "its_width_at_0_K_eV": {"HSE06": 0.59, "DD-r²SCAN": 0.6, "HISS": 0.62, "r²SCAN": 0.57}, "absorbed_light_that_frees_the_carrier_eV": {"DD-r²SCAN": 6.12, "HISS": 6.26}, "doubts_on_the_cross_section": "In HSE06 the capture releases over three times its relaxation energy, where one vibration gives far too little, and other routes usually take over. An attractive centre often captures much faster through its hydrogen-like states.", "direct_multiphonon_cross_section_at_300_K_cm²": {"HSE06": "under 1e-24", "DD-r²SCAN": "under 1e-24", "HISS": "under 1e-24", "r²SCAN": "under 1e-24"}, "in_HSE06": {"coupling_eV_per_u½Å": 0.024, "coupling_taken_at": "La_Hf–N_O(+2)", "Sommerfeld_factor_at_300_K": 28.0}}, "hole_capture": {"reaction": "La_Hf–N_O(+2) + h⁺ → La_Hf–N_O(+3)", "centre": "repulsive", "energy_released_eV": {"HSE06": 1.18, "DD-r²SCAN": 1.53, "HISS": 1.68, "r²SCAN": 0.44}, "barrier_rests_on_an_extended_curve_in": "DD-r²SCAN", "barrier_on_the_curves_eV": {"HSE06": 0.0, "DD-r²SCAN": 0.01, "HISS": 0.01, "r²SCAN": 0.09}, "Marcus's_barrier_eV": {"HSE06": 0.0, "DD-r²SCAN": 0.0, "HISS": 0.01, "r²SCAN": 0.1}, "emitted_light_eV": {"DD-r²SCAN": 0.21, "HISS": 0.24}, "absorbed_light_that_frees_the_carrier_eV": {"HSE06": 2.55, "DD-r²SCAN": 2.96, "HISS": 3.19, "r²SCAN": 1.66}, "direct_multiphonon_cross_section_at_300_K_cm²": {"HSE06": 3.7e-18, "DD-r²SCAN": 3.2e-18, "HISS": 3e-18, "r²SCAN": 1.3e-19}, "its_range_among_the_hybrids_in_decades": 0.1, "in_HSE06": {"coupling_eV_per_u½Å": 0.019, "coupling_taken_at": "La_Hf–N_O(+3)", "Sommerfeld_factor_at_300_K": 0.00048, "coefficient_at_300_K_cm³_per_s": 2.8e-11, "cross_section_cm²": {"150 K": 4.2e-19, "450 K": 9.3e-18}, "its_activation_energy_near_300_K_eV": 0.07}}, "agreement_between_methods": {"the_level_lies": {"in the gap's lower half": "HSE06, DD-r²SCAN, HISS and r²SCAN"}, "the_lower_barrier_on_the_curves_is": {"the hole's": "HSE06, DD-r²SCAN, HISS and r²SCAN"}, "the_electron's_capture_is": {"inverted": "HSE06, DD-r²SCAN, HISS and r²SCAN"}, "the_hole's_capture_is": {"not inverted": "HSE06 and r²SCAN", "inverted": "DD-r²SCAN and HISS"}, "range_of_λ_among_the_hybrids_as_percent_of_its_mean": 12}, "atoms_in_HSE06": {"orbital_that_takes_the_carrier": "By Löwdin's projections at x = 0.5 and one k-point, which can make like atoms differ, it has 38% on N1 (mostly p), 18% on O1 (mostly p), 12% on O2 (mostly p) and 6% on Hf1 (mostly d), and 2% on the half of the atoms that is furthest from the defect.", "bonds_and_near_distances_that_change_most_Å_from_+3_to_+2": ["Hf1–N1 2.273 → 2.127", "Zr1–N1 2.365 → 2.233", "Zr1–O12 2.260 → 2.389", "N1–La1 2.901 → 2.792", "Hf2–N1 3.003 → 3.102", "Zr2–O1 2.313 → 2.217"], "columns": "atom | place at x = 0, in Å from the defect's middle | move to x = 1, in Å | moments at x = 0 and 1, in μB | Bader charges likewise", "nearest_atoms": ["N1 | -0.21 -1.45 0.11 | -0.04 0.14 0.06 | 0.42 0.00 | 0.08 -0.26", "La1 | 0.70 1.21 -0.58 | 0.00 -0.01 -0.01 | 0.01 0.00 | 2.21 2.21", "O1 | -1.01 -2.05 0.98 | -0.07 0.01 0.07 | 0.22 0.00 | -0.81 -0.94", "O2 | -0.09 -2.18 -1.00 | 0.03 0.04 0.03 | 0.14 0.00 | -0.82 -0.91", "O3 | -0.60 0.13 2.73 | -0.02 0.03 0.04 | 0.00 0.00 | -1.41 -1.41", "O4 | -0.12 3.00 -1.69 | 0.01 0.01 0.01 | 0.00 0.00 | -1.35 -1.35", "Hf1 | -2.20 -1.14 -0.95 | 0.10 -0.03 0.06 | 0.04 0.00 | 2.69 2.69", "O5 | 1.53 2.26 1.32 | -0.01 0.00 0.00 | 0.00 0.00 | -1.34 -1.34", "Zr1 | 0.99 -1.39 2.14 | -0.08 0.00 -0.07 | 0.03 0.00 | 2.70 2.69", "O6 | 2.62 2.29 -1.56 | 0.01 0.01 0.00 | 0.00 0.00 | -1.35 -1.35", "O7 | -2.91 0.02 0.52 | -0.04 -0.01 0.01 | 0.00 0.00 | -1.38 -1.39", "O8 | 1.95 -0.27 -2.04 | 0.02 0.01 -0.01 | 0.00 0.00 | -1.38 -1.38", "O9 | 2.24 -0.22 0.67 | 0.02 0.01 -0.02 | 0.01 0.00 | -1.37 -1.37", "O10 | 1.46 -3.00 1.03 | 0.00 -0.01 0.01 | 0.02 0.00 | -1.33 -1.33", "Hf2 | 0.99 -4.06 -0.76 | -0.02 0.05 0.00 | 0.02 0.00 | 2.76 2.77", "O11 | -2.67 -2.88 -1.65 | 0.00 -0.01 0.03 | 0.02 0.00 | -1.34 -1.36", "Zr2 | -2.11 -3.93 1.77 | 0.01 0.04 -0.01 | 0.01 0.00 | 2.75 2.75", "O12 | 2.45 -2.61 3.36 | 0.02 -0.04 0.02 | 0.00 0.00 | -1.39 -1.40"]}, "curves_in_HSE06": {"columns": "x | Q in u½Å | the cell's energy in eV above its own minimum, of La_Hf–N_O(+3) | of La_Hf–N_O(+2). Brackets mark a point that the curve leaves out, as one charge's electrons are changing their state there or before it, and a dash one that wasn't obtained.", "points": ["-1.55 | -4.14 | 2.598 | 6.618", "-1.14 | -3.04 | 1.401 | 4.779", "-0.75 | -2.00 | 0.603 | 3.248", "-0.37 | -0.98 | 0.144 | 2.007", "0.00 | 0.00 | 0.000 | 1.081", "0.25 | 0.67 | 0.065 | 0.611", "0.50 | 1.33 | 0.255 | 0.273", "0.75 | 2.00 | 0.564 | 0.068", "1.00 | 2.66 | 0.974 | 0.000", "1.36 | 3.61 | (1.637) | 0.141", "1.74 | 4.62 | – | 0.601", "2.12 | 5.66 | – | 1.399", "2.53 | 6.75 | – | 2.595"]}, "host_crystal": {"primitive_cell_Å": ["0.0000 5.0511 0.0000", "-0.0077 0.0000 5.0781", "5.2654 0.0000 -0.0080"], "supercell_matrix": [[-2, 1, -1], [1, -2, -1], [-1, -2, 1]], "nearest_image_Å": 12.5, "means_over_directions_in_r²SCAN": {"optical_permittivity": 4.88, "static_permittivity": 23.6, "mean_longitudinal_optical_phonon_meV": 83}, "masses_of_one_band_and_valley_in_HSE06": {"electron": {"density_of_states": 1.8, "harmonic_mean": 1.8}, "hole": {"density_of_states": 2.5, "harmonic_mean": 1.7}}}, "notes_on_the_results": {"notes_with_values_in_HSE06_unless_they_name_another_method": ["In La_Hf–N_O(+3), N has left its site.", "La_Hf–N_O(+3) is never the lowest charge (a negative U), by at least 0.05 eV: +4 and +2 are equal at 1.24 eV from the valence band's edge, though their lowest states and its own aren't all on one kind of site.", "In La_Hf–N_O(+2), N has left its site."]}, "run_times": ["HSE06 relaxation and search for lower electronic states in our DFT code, 3 runs (144 atoms): 31 to 33 s each on one H100.", "HSE06 in our DFT code: both charges' relaxations, the points of both curves, and the searches for lower electronic states (144 atoms): 195 s on one H100.", "HSE06 relaxation of the perfect supercell, and band edges in the primitive cell, in our DFT code (144 atoms): 24 s on one H200.", "HSE06 electron–phonon couplings with the band edges in our DFT code (144 atoms): 163 s on one H100.", "DD-r²SCAN in our DFT code: both charges' relaxations, the points of both curves, and the searches for lower electronic states (144 atoms): 302 s on one H100.", "DD-r²SCAN relaxation of the perfect supercell, and band edges in the primitive cell, in our DFT code (144 atoms): 24 s on one H200.", "HISS in our DFT code: both charges' relaxations, the points of both curves, and the searches for lower electronic states (144 atoms): 389 s on one H100.", "HISS relaxation of the perfect supercell, and band edges in the primitive cell, in our DFT code (144 atoms): 34 s on one H200.", "r²SCAN in our DFT code: both charges' relaxations, the points of both curves, and the searches for lower electronic states (144 atoms): 768 s on 32 vCPUs (Intel Xeon 6975P-C).", "r²SCAN relaxation of the perfect supercell, and band edges in the primitive cell, in our DFT code (144 atoms): 17 s on 32 vCPUs (AMD EPYC)."]}